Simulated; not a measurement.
{"formula": "LiAlO2", "space_group": "I4_1/amd", "property": "Bader charges", "method": {"name": "r²SCAN, with Bader's analysis of the density", "program": "our DFT code", "known_error": "In our tests on over 100 crystals, our DFT code's and VASP's mean charges of an element differed by 0.01 e in the median, and by about 0.3 e at most, in perchlorates, where our DFT code's match a calculation with all the electrons."}, "notes": ["A Bader charge is not an oxidation state: in a salt it's usually smaller, and in an alloy it also counts how the atoms share the space.", "Our own script averages the atoms' charges, and gives any maximum of the density on a bond between two like atoms of a non-metal or metalloid to those atoms.", "The remaining notes are on the crystal's structure and ground state.", "The gap in r²SCAN is typically 20 to 30% too narrow, by our tests."], "values": {"mean_charges_e": {"Li": 0.89, "Al": 2.59, "O": -1.74}, "mean_basin_volumes_Å3": {"Li": 2.6, "Al": 3.2, "O": 12.7}}, "structure": {"origin_choice": 2, "cell": {"a": 3.866, "c": 8.303}, "sites": [["Li", "4a", 0, 0.75, 0.125], ["Al", "4b", 0, 0.25, 0.375], ["O", "8e", 0, 0.25, 0.1488]], "relaxed_in": "r²SCAN", "starting_structure": "a calculated one from the Open Quantum Materials Database"}, "ground_state": {"method": "r²SCAN", "program": "our DFT code", "energy_above_hull_meV_per_atom": 32, "magnetic_order": "none"}, "notes_on_the_results": {"notes": ["The remaining notes are on the crystal's structure and ground state.", "The crystal lies 32 meV per atom above another structure of this formula, a measured one (COD 9009880) in space group R-3m."]}, "run_times": {"this_property": ["Our DFT code, r²SCAN single point with Bader charges (8 atoms, 600 k-points): 6 s on 4 vCPUs (AMD EPYC)."]}}